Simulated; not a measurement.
{"formula": "Hf2RuIr", "space_group": "P4/mmm", "property": "Mössbauer parameters", "of": {"nucleus": "99Ru"}, "method": {"name": "r²SCAN", "program": "dft", "known_error": "In our tests its isomer shifts missed 11 measured ones by 0.06 mm/s on average, of a range of 1.9."}, "notes": ["The parameters are for atoms at rest. Velocities are for the γ ray of 89.4 keV. The coupling is eQVzz, for the excited level's tabulated quadrupole moment Q of +231 mb (Stone, IAEA, INDC(NDS)-0833, 2021).", "The isomer shift is against Ru metal, from the density at the nucleus by a straight line that is fitted to the measured shifts of 11 sites. Four of those are complex ions, which we calculated in salts of our own choice. We haven't compared this nucleus's calculated couplings with measured ones.", "Spin–orbit coupling is left out, which can move the gradients at and beside Hf and Ir. In our tests it moved some heavy elements' by next to nothing, and Bi's in Bi₂Se₃ by over half."], "values": {"sites": {"Ru": {"isomer_shift_mm_per_s": -0.15, "quadrupole_coupling_mm_per_s": -0.02, "Vzz_1e21_V_per_m2": -0.22, "asymmetry": 0, "Vzz_axis": "along c"}}}, "structure": {"cell": {"a": 3.287, "c": 6.339}, "sites": [["Hf", "2g", 0, 0, 0.2499], ["Ru", "1c", 0.5, 0.5, 0], ["Ir", "1d", 0.5, 0.5, 0.5]], "relaxed_in": "r²SCAN", "starting_structure": "a calculated one from the Alexandria database"}, "ground_state": {"method": "r²SCAN", "program": "dft", "energy_above_hull_meV_per_atom": 55, "magnetic_order": "none"}, "notes_on_the_results": {"notes": ["By Löwdin's projections, Ru's d orbitals hold 7.43 electrons, and dxy + dx²−y² − (dxz + dyz)/2 − dz² is +0.01, with z along the axis of Vzz. These counts move charge from anions to cations, so they compare only between sites with like neighbours, and to about 0.03 electron. A positive imbalance makes Vzz more positive, but uneven p orbitals, which aren't counted, often outweigh it."]}, "run_times": {"this_property": ["r²SCAN single point with electric field gradients (4 atoms, 14,872 k-points): 11 s on 16 vCPUs (AMD EPYC).", "r²SCAN single point with electric field gradients (4 atoms, 5,776 k-points): 59 s on 4 vCPUs (Intel Xeon).", "r²SCAN single point (4 atoms, 3,072 k-points): 40 s on 4 vCPUs (Intel Xeon).", "Together these used 9.5 vCPU-minutes."]}}